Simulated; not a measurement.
{"formula": "UTcNi2", "space_group": "P4/mmm", "property": "orbital make-up of the electronic states", "method": {"name": "r²SCAN, with Löwdin's projections of the states", "program": "our DFT code", "known_error": "In our tests on 61 crystals, our DFT code and VASP agreed within 0.05 eV on a centre and 1 point on a share nine times in ten, but another choice of orbitals often changes a share by 10 to 60% of itself, and typically moves a centre by 0.1 eV, or by 0.3 for an early metal's d and 0.7 for a metal's p."}, "notes": ["Our DFT code projects the states on free atoms' orbitals, made orthogonal by Löwdin's method, and our own script averages over energy, so counts and shares are approximate.", "A shell's centre is the mean energy of the middle 80% of its filled states, over all its element's atoms, and its marks are the means around their 10% and 90% points. Its count includes its share of the bonds, so a formally empty shell has one too.", "Energies are from the Fermi level, and states are counted down to −12 eV, or −17 for U 6d. A shell may have gaps between its marks, so its centre is a mean and needn't be a level. Weight in a distant band can pull a mark far out, and the centre too.", "In reality the 5f states of U are much changed by spin–orbit coupling and by correlation, which are left out, so their figures are only a rough guide.", "Densities of states are of both spins, and are converged to about 5%, except beside narrow peaks and in dips. Those at the Fermi level are averaged over about 0.1 eV, so beside a steep edge they take in its tail.", "The rest of the states lies in shells that aren't named, such as most elements' outer s, or in no orbital, as between the atoms. Most metals' empty p shells aren't projected on, so their neighbours' counts and shares take in part of that weight.", "The d shell of U is wide enough to take in part of the neighbours' states, so its weight in the filled states and at the Fermi level can be too high.", "The remaining notes are on the crystal's structure and ground state.", "DFT can miss strong correlation in the 5f bands of uranium, so the real states at the Fermi level may be quite different."], "structure": {"cell": {"a": 3.778, "c": 3.988}, "sites": [["U", "1a", 0, 0, 0], ["Tc", "1c", 0.5, 0.5, 0], ["Ni", "2e", 0, 0.5, 0.5]], "relaxed_in": "r²SCAN", "starting_structure": "a calculated one from the Alexandria database"}, "values": {"filled_shells": {"U 6d": {"electrons_per_atom": 3.5, "centre_eV": -3.27, "lower_mark_eV": -5.0, "upper_mark_eV": -1.0}, "U 5f": {"electrons_per_atom": 2.9, "centre_eV": -1.63, "lower_mark_eV": -3.3, "upper_mark_eV": -0.3}, "Tc 4d": {"electrons_per_atom": 6.1, "centre_eV": -2.39, "lower_mark_eV": -4.5, "upper_mark_eV": -0.5}, "Ni 3d": {"electrons_per_atom": 8.7, "centre_eV": -2.08, "lower_mark_eV": -3.6, "upper_mark_eV": -0.7}}, "states_at_the_fermi_level_per_eV_per_atom": 0.89, "mean_states_per_eV_per_atom_in_ranges_from_the_fermi_level": {"−1.5 to 0 eV": 1.51, "−0.3 to 0 eV": 1.4, "0 to 0.3 eV": 0.57, "0 to 1.5 eV": 1.78}, "shares_at_the_fermi_level_percent": {"Ni 3d": 40, "U 5f": 26, "Tc 4d": 20, "U 6d": 7, "the rest": 8}, "states_at_the_fermi_level_per_eV_per_atom_of_its_element": {"U 6d": 0.25, "U 5f": 0.93, "Tc 4d": 0.71, "Ni 3d": 0.71}}, "ground_state": {"method": "r²SCAN", "program": "our DFT code", "energy_above_hull_meV_per_atom": 0, "magnetic_order": "none"}, "notes_on_the_results": {"notes": ["Within 1.5 eV of the Fermi level the density of states, per eV and atom and averaged over about 0.1 eV, is highest (3.24) at +1.30 eV. Within 1.5 eV of the Fermi level it is lowest (0.35) at +0.45 eV."]}, "run_times": {"this_property": ["Our DFT code, r²SCAN single point with density of states (4 atoms, 9×9×9 k-mesh, 17×17×17 k-mesh for the density of states): 26 s on 4 vCPUs (Intel Xeon)."]}}